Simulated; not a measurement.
{"formula": "LaSc2O4", "space_group": "Fd-3m", "property": "relaxed structure and formation energy", "method": {"name": "r²SCAN", "program": "dft", "known_error": "On oxides and halides in our tests, it missed measured formation enthalpies by 0.07 eV per atom and volumes by 1% on average. Its competing phases and elements may have used any of our builds. Put on one zero, their energies agreed within 0.13 meV per atom in nine of ten, but about one magnetic run in fifty ended in another state."}, "notes": ["A learned potential took the relaxation's first steps, and DFT finished it. No distortion of lower symmetry was looked for, except any that an order of spins or orbitals brings, so the crystal may be unstable against one.", "The hull is built from a list of measured and predicted phases of these elements, in the same method. Most of those were relaxed by a learned potential and then loosely by DFT, which in a few left the potential's cell as it was.", "In our tests the cohesive energies of 22 transition metals missed by 0.4 eV per atom on average, and a compound carries its elements' errors in proportion.", "The states at the Fermi level are averaged over about 0.1 eV.", "The formation energy is relative to double hcp La, hcp Sc (ferromagnetic in r²SCAN, unlike the real metal; the moments lower that metal by about 40 meV per Sc atom) and O₂ molecules."], "structure": {"origin_choice": 2, "cell": {"a": 9.286}, "sites": [["La", "8a", 0.125, 0.125, 0.125], ["Sc", "16d", 0.5, 0.5, 0.5], ["O", "32e", 0.2675, 0.2675, 0.2675]], "relaxed_in": "r²SCAN", "before_relaxation": {"source": "a calculated one from the Alexandria database", "space_group": "Fd-3m", "origin_choice": 2, "cell": {"a": 9.341}, "sites": [["La", "8a", 0.125, 0.125, 0.125], ["Sc", "16d", 0.5, 0.5, 0.5], ["O", "32e", 0.2669, 0.2669, 0.2669]]}}, "values": {"formation_energy_eV_per_atom": -3.522, "energy_above_hull_meV_per_atom": 140, "cohesive_energy_eV_per_atom": 6.86, "band_gap_eV": 0.0, "states_at_fermi_level_per_eV_per_atom": 0.42, "unenhanced_sommerfeld_coefficient_mJ_per_K2_per_mol_of_atoms": 1.0, "density_g_per_cm3": 4.86, "volume_Å3_per_atom": 14.3, "magnetic_order": "none", "dimensions_of_bonding": 3, "is_polar": false, "nearest_neighbours_Å": {"Sc–O": 2.17, "La–O": 2.29}, "neighbours": {"La": "4 O at 2.29 Å [LaO₄ tetrahedron]", "Sc": "6 O at 2.17 Å [ScO₆ octahedron, angles 81 to 99°]", "O": "3 Sc at 2.17 Å and 1 La at 2.29 Å"}, "shortest_distances_of_other_pairs_Å": {"Sc–Sc": 3.28, "La–Sc": 3.85}, "lowest_mixture_of_other_formulas": [{"formula": "Sc2O3", "space_group": "Ia-3", "share_of_atoms": 0.476, "formation_energy_eV_per_atom": -3.857, "structure_is_from": "the Materials Project"}, {"formula": "LaScO3", "space_group": "Pnma", "share_of_atoms": 0.476, "formation_energy_eV_per_atom": -3.833, "structure_is_from": "the Materials Project"}, {"formula": "La", "share_of_atoms": 0.048}], "energy_above_that_mixture_meV_per_atom": 140}, "notes_on_the_results": {"notes": ["Through its 4 O, La shares corners with 12 Sc. Through its 6 O, Sc shares edges with 6 Sc, and corners with 6 La.", "Another structure of this formula, one from Alexandria in space group Cmcm, lies 69 meV per atom below the crystal. That structure has a formation energy of −3.591 eV per atom and 12.7 Å³ per atom, and is listed with 14 atoms in its primitive cell. On its own mesh of k-points, that structure's gap is zero in r²SCAN.", "No lower state came from starting with parallel or opposed spins. The first, coarse run had moments, which died in the relaxation."]}, "run_times": {"relaxation_and_ground_state": ["The learned potential PET-MAD, first guess at the structure, which DFT may not use (14 atoms): 18 s on 4 vCPUs (Intel Xeon).", "r²SCAN single point, 8 runs (14 atoms): from 5 s (128 k-points, light settings) to 13 s (5×5×5 k-mesh, spin-polarised, light settings) on 4 vCPUs (AMD EPYC), summing to 70 s.", "r²SCAN single point, 2 runs (28 atoms, 64 k-points, spin-polarised, light settings): 10 to 11 s each on 16 vCPUs (AMD EPYC).", "r²SCAN relaxation, 2 runs (14 atoms, 6×6×6 k-mesh, spin-polarised): 6 s (5 steps) and 9 s (4 steps) on 16 vCPUs (AMD EPYC).", "r²SCAN single point with band energies (14 atoms, 6×6×6 k-mesh, bands at 45 k-points): 14 s on 4 vCPUs (AMD EPYC).", "Together these used 16 vCPU-minutes."]}}